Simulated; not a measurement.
{"formula": "PdCuAuAl", "space_group": "F-43m", "property": "optical response and colour of a metal", "method": {"name": "r²SCAN", "program": "dft", "known_error": "In our tests on 21 metals, its reflectance near 633 nm missed the measured one by 4 percentage points in the median, but by 19 to 28 in copper, TiN and AuAl₂, and in an earlier test by 38 in VN."}, "notes": ["The spectrum is that of independent particles, without local fields or spin–orbit coupling. The free electrons' damping isn't calculated, but taken as 0.1 eV. The transitions between bands are smeared by 0.1 eV, and their lifetimes, which would smooth peaks and dips, are left out.", "A reflectance is a flat surface's at normal incidence, and the colour is that of its mirror reflection in daylight. They and ε are means over polarisations. The film is free-standing and has that mean ε, and the sunlight is AM1.5G. The sphere is far smaller than the wavelength, and a value for a range is a mean over photon energy.", "r²SCAN puts the filled d bands of Cu and Au too high, so any transitions from them begin too low, in a true metal by some tenths of an eV.", "The lowest plasmon is taken as the first energy at which ε₁ rises through zero with an ε₂ under 2, or under 5 if that zero is sharp. The strongest peak of energy loss can lie far higher. Over 8 eV ε₁ often grazes zero, so the plasmon can be many eV wide, and another zero could have counted. Its energy hasn't been tested against measurement."], "structure": {"cell": {"a": 6.118}, "sites": [["Pd", "4a", 0, 0, 0], ["Cu", "4c", 0.25, 0.25, 0.25], ["Au", "4b", 0.5, 0.5, 0.5], ["Al", "4d", 0.75, 0.75, 0.75]], "relaxed_in": "r²SCAN", "starting_structure": "a calculated one from the Alexandria database"}, "values": {"unscreened_plasma_energy_of_free_electrons_eV": 8.66, "lowest_plasmon_eV": 15.17, "interband_onset_eV": null, "reflectance_percent": {"450 nm": 45, "550 nm": 62, "633 nm": 82, "650 nm": 88}, "permittivity_at_633_nm": {"ε1": -8.9, "ε2": 3.1}, "interband_ε2": {"0.5 eV": 11, "0.75 eV": 3.3, "1 eV": 1.6, "1.25 eV": 1.0, "1.5 eV": 0.76, "2 eV": 2.8, "3 eV": 4.3, "5 eV": 5.3}, "plasmonic_quality_−ε1/ε2_at_633_nm": 2.9, "colour_CIELAB": {"L*": 84, "a*": 4, "b*": 18, "C*": 19}, "sunlight_absorbed_by_an_opaque_piece_percent": 21, "daylight_through_a_10_nm_film_percent": 53, "absorption_of_a_small_sphere_in_water_um2_per_um3": {"400 to 700 nm": 39, "700 to 1350 nm": 0.8}, "mean_interband_ε2_from_800_to_2500_nm": 2.6}, "ground_state": {"method": "r²SCAN", "program": "dft", "energy_above_hull_meV_per_atom": 38, "magnetic_order": "none"}, "notes_on_the_results": {"notes": ["The mean ε₁ first rises through zero at 3.02 eV, but with an ε₂ of 4.6 that is too damped to count as a plasmon. With such a loss a zero counts only if its width is under a fifth of its energy, and this one's width is 1.05 eV. The lowest zero that is sharp, or has little loss, is the plasmon at 15.17 eV.", "Up to 8 eV, the mean ε₂ of the transitions between bands has a local peak of 8.9 at 3.8 eV. It is already over 1 at 0.3 eV, the lowest energy that is looked at, so no onset is given. But it falls under 1 higher up. Counting only energies below 5 eV, it stays there longest from 1.26 eV, and that stretch ends at 1.85 eV. A clear window, in which it stays under 1 just above the plasmon, is looked for only where the plasmon lies under 5 eV.", "Between 0.5 and 5 eV, a small sphere of it in water absorbs with its most prominent peak at 2.77 eV, where its cross-section for each volume is 59 μm² per μm³ and ε is −2.3 + 4.8i. By 5 eV that cross-section has risen further, to 72. The sphere's plasmon needs ε₁ near −3.5 and a small ε₂.", "The remaining notes are on the crystal's structure and ground state.", "The crystal's relaxation began in space group I-4m2 with 4 atoms in the primitive cell, and ended within 0.03 Å of the higher symmetry of space group F-43m."]}, "run_times": {"this_property": ["r²SCAN single point with independent-particle optics (4 atoms, 10×10×10 k-mesh, 55 bands, k·p interpolation between the k-points): 33 s on 4 vCPUs (AMD EPYC)."]}}